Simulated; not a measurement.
{"material": "PtSi on InAlP₂(001)", "family": "semiconductors under one contact", "design": {"semiconductor": "InAlP2", "face": "(001)", "contact": "PtSi"}, "name": "PtSi on InAlP₂(001)", "semiconductor": "InAlP2", "semiconductor_face": "(001)", "contact": "PtSi", "contact_structure": "MnP type", "contact_space_group": "Pnma", "spin": "none, so any magnetic order is left out", "terminating_element": null, "segregated_element": null, "method": "Periodic cells of alternating semiconductor and contact, each with two interfaces and its own orientation of the contact, which takes the strain. The learned potential PET-MAD chose each cell's endings and arrangement. Our DFT code then relaxed all but the semiconductor's middle in r²SCAN (PAW, 480 eV). A barrier joins r²SCAN's Fermi level to the bulk's HSE06 band edges through the electrostatic potential in that middle, with spin–orbit coupling in the valence edge. It and the interface energy are means of the cell's two interfaces. The interface energy is against the bulk semiconductor and the strained contact, whose strain energy is the learned potential's, at the chemical potentials given, which are in the middle of any range that is left free, and against the pure element for any added atoms. That with no reservoir has each cell at the potentials that favour it least, of those that the two crystals allow with the difference between the two mixed elements held as given. A relaxation has settled once its forces are under 0.12 eV/Å and the next step promises under 0.03 eV, or once they are under 0.35 eV/Å and two steps have gained under 0.03 eV.", "check_against_measurements": {"summary": "The calculated electron barriers were compared with 84 published values, for cleanly laid metals and a few silicides on 16 semiconductors, and their difference between two semiconductors under one contact was 0.42 eV off (root mean square), or 0.38 eV without two partly finished cases. Diamond, SiC, GaN and ZnO were then set aside, as their barriers had been 0.6 to 1.2 eV off in separate checks of changing the contact, and on the other eleven it was 0.30 eV off, against 0.58 eV for predicting none, with barriers that were 0.16 eV too low on average, and nearly 0.4 eV on ZnS, ZnTe and CdTe. The difference between two contacts on one III–V crystal was worse than predicting none, and so was that between two nitrides or other such compounds on Si or Ge. On Ge, counting a later comparison, six of the seven contacts that were calculated under 0.35 eV measure 0.49 to 0.60. The ordered alloys, InAs, GaSb, AlSb, AlP, BP, BAs, BeTe, CdSe, the polar faces of CdS, compound contacts on any of these but Si and Ge, hole barriers, interface energies and the effect of changing the face are unchecked.", "properties": {"electron barrier": {"bar": "missed, with an error in a change of 0.42 eV, against a bar of 0.40 and 1.50 for predicting no change, once two partly finished cases are counted", "least_change_taken_as_resolved": "0.45 eV"}}, "failed": {"a barrier's change between two contacts on one III–V crystal": "an error in a change of 0.22 eV, against a bar of 0.40 and 0.17 for predicting no change", "a barrier's change between two nitrides or other such compounds on Si or Ge": "an error in a change of 0.36 eV, against a bar of 0.40 and 0.26 for predicting no change"}}, "notes": ["every interface is clean and at 0 K; the search lets the outer 3 to 4 Å of each crystal mix, which for a reactive metal can take up most or all of the contact, as that may be only 11 Å thick", "the search is short and can miss the lowest arrangement, and the barriers have no image lowering or band bending", "the k-mesh is shifted to leave out the zone's centre, so states at a band's very edge aren't sampled; a negative barrier means that the Fermi level lies in the band, and its size is rough", "VASP supplied the band edges' small steps from the k-mesh to the true extrema, and the spin–orbit shift", "the two mixed elements' chemical potentials differ as the energies of formation of InP and AlP do, or as nearly as the contact allows", "InAlP₂ is an ordered crystal, which stands for the alloy with equal parts"], "caution": "Some of these results are doubtful; see the notes after them.", "electron_barrier_eV": 1.28, "hole_barrier_eV": 0.95, "hse06_band_gap_eV": 2.23, "interface_energy_J_per_m2": 0.69, "interface_energy_with_no_reservoir_J_per_m2": 1.44, "values_are": "means over the cells", "cells_without_a_result": 0, "barrier_standard_error_eV": 0.07, "barrier_standard_error_is": "from the 0.14 eV by which such a contact's cells usually scatter", "chemical_potentials_against_the_elements_eV": {"In": -0.36, "Al": -1.1, "P": -0.36, "Pt": -0.69, "Si": -0.69}, "cells": [{"contact_face": "(001)", "contact_strains_percent": [1.1, -5.8], "area_angstrom2": 96.6, "formula": "Al25In31P48Pt50Si40", "electron_barrier_eV": 1.31, "hole_barrier_eV": 0.92, "interface_energy_J_per_m2": 0.61, "k_mesh": [6, 2, 1], "largest_force_eV_per_angstrom": 0.075, "relaxation_settled": true, "thickest_mixed_layer_angstrom": 0.0, "contact_atoms": 90, "contact_atoms_over_3.6_angstrom_from_the_semiconductors": 61, "structure_from_the_learned_potential": {"lattice_angstrom": [[4.012, 4.012, 0.0], [-12.035, 12.035, 0.0], [-0.63, 0.485, 39.435]], "species": ["Pt", "Pt", "Pt", "Pt", "Pt", "Si", "Si", "Si", "Si", "Si", "Si", "Si", "Si", "Si", "Si", "Pt", "Pt", "Pt", "Pt", "Pt", "Pt", "Pt", "Pt", "Pt", "Pt", "Al", "In", "In", "In", "In", "In", "In", "P", "P", "P", "P", "P", "P", "Al", "Al", "Al", "Al", "Al", "Al", "P", "P", "P", "P", "P", "P", "In", "In", "In", "In", "In", "In", "P", "P", "P", "P", "P", "P", "Al", "Al", "Al", "Al", "Al", "Al", "P", "P", "P", "P", "P", "P", "In", "In", "In", "In", "In", "In", "P", "P", "P", "P", "P", "P", "Al", "Al", "Al", "Al", "Al", "Al", "P", "P", "P", "P", "P", "P", "In", "In", "In", "In", "In", "In", "P", "P", "P", "P", "P", "P", "Al", "Al", "Al", "Al", "Al", "Al", "P", "P", "P", "P", "P", "P", "In", "In", "In", "In", "In", "In", "In", "Pt", "Pt", "Pt", "Pt", "Pt", "Pt", "Pt", "Pt", "Pt", "Pt", "Si", "Si", "Si", "Si", "Si", "Si", "Si", "Si", "Si", "Si", "Pt", "Pt", "Pt", "Pt", "Pt", "Pt", "Pt", "Pt", "Pt", "Pt", "Si", "Si", "Si", "Si", "Si", "Si", "Si", "Si", "Si", "Si", "Pt", "Pt", "Pt", "Pt", "Pt", "Pt", "Pt", "Pt", "Pt", "Pt", "Si", "Si", "Si", "Si", "Si", "Si", "Si", "Si", "Si", "Si", "Pt", "Pt", "Pt", "Pt", "Pt"], "cartesian_positions_angstrom": [[-8.912, 15.028, -14.798], [-1.693, 7.682, -14.763], [-4.11, 10.099, -14.74], [0.657, 5.309, -14.714], [-6.522, 12.474, -14.692], [-5.611, 6.216, -13.985], [-10.464, 11.025, -13.962], [-0.866, 1.403, -13.915], [-3.141, 3.739, -13.874], [-8.13, 8.537, -13.865], [-10.102, 13.813, -13.105], [-2.913, 6.431, -12.906], [-7.838, 11.356, -12.844], [-4.878, 9.649, -12.523], [0.09, 4.574, -12.474], [-7.741, 13.791, -12.39], [-2.629, 8.905, -12.272], [-0.666, 6.816, -12.143], [2.302, 3.987, -12.028], [-4.932, 7.254, -11.972], [-7.106, 9.298, -11.877], [-0.016, 2.271, -11.895], [-5.622, 11.829, -11.84], [-9.903, 11.895, -11.816], [-2.232, 4.323, -11.736], [-4.526, 5.019, -10.796], [-3.155, 10.973, -10.475], [1.931, 6.067, -10.106], [-6.09, 13.936, -9.99], [-9.917, 13.84, -9.898], [-1.744, 5.86, -9.636], [-6.203, 10.393, -9.548], [-4.068, 5.939, -8.501], [-0.003, 2.022, -8.399], [-8.002, 14.022, -8.247], [-4.035, 10.107, -8.253], [-8.23, 10.056, -8.156], [0.228, 5.992, -8.174], [-4.018, 7.975, -7.131], [-0.01, 0.034, -7.052], [-3.962, 4.044, -7.008], [0.062, 3.943, -6.983], [-8.097, 12.073, -6.912], [-8.042, 8.046, -6.911], [-6.052, 12.031, -5.66], [-10.095, 12.05, -5.663], [-2.016, 8.009, -5.761], [-5.974, 8.024, -5.718], [2.042, 4.001, -5.682], [-1.968, 4.024, -5.695], [-6.018, 10.03, -4.14], [-6.018, 14.041, -4.14], [-2.006, 6.018, -4.14], [-2.006, 10.03, -4.14], [-10.03, 14.041, -4.14], [2.006, 6.018, -4.14], [-4.012, 10.03, -2.588], [-8.024, 10.03, -2.588], [0.0, 6.018, -2.588], [-4.012, 6.018, -2.588], [-8.024, 14.041, -2.588], [0.0, 2.006, -2.588], [-4.012, 12.035, -1.294], [-8.024, 12.035, -1.294], [0.0, 8.024, -1.294], [-4.012, 8.024, -1.294], [0.0, 0.0, -1.294], [0.0, 4.012, -1.294], [-6.018, 12.035, 0.0], [-10.03, 12.035, 0.0], [-2.006, 8.024, 0.0], [-6.018, 8.024, 0.0], [2.006, 4.012, 0.0], [-2.006, 4.012, 0.0], [-6.018, 10.03, 1.552], [-6.018, 14.041, 1.552], [-2.006, 6.018, 1.552], [-2.006, 10.03, 1.552], [-10.03, 14.041, 1.552], [2.006, 6.018, 1.552], [-4.012, 10.03, 3.104], [-8.024, 10.03, 3.104], [0.0, 6.018, 3.104], [-4.012, 6.018, 3.104], [-8.024, 14.041, 3.104], [0.0, 2.006, 3.104], [-4.012, 12.035, 4.398], [-8.024, 12.035, 4.398], [0.0, 8.024, 4.398], [-4.012, 8.024, 4.398], [0.0, 0.0, 4.398], [0.0, 4.012, 4.398], [-6.013, 12.017, 5.676], [-10.03, 12.025, 5.668], [-2.007, 8.013, 5.716], [-6.011, 8.02, 5.697], [2.001, 4.0, 5.691], [-2.009, 4.028, 5.706], [-10.016, 10.019, 7.212], [1.986, 6.014, 7.233], [-10.022, 14.014, 7.235], [-6.03, 10.03, 7.255], [-6.008, 6.023, 7.263], [-2.025, 6.018, 7.3], [-0.009, 1.939, 8.754], [-7.997, 13.957, 8.754], [-4.013, 10.084, 8.793], [-8.044, 10.06, 8.793], [0.008, 6.019, 8.842], [-4.033, 6.009, 8.886], [-7.987, 15.947, 10.025], [0.026, 3.941, 10.041], [-4.009, 8.095, 10.096], [-4.093, 12.099, 10.109], [-8.0, 12.021, 10.168], [-0.012, 7.997, 10.213], [2.038, 3.74, 11.277], [-6.058, 8.234, 11.311], [-10.056, 12.02, 11.378], [-1.927, 3.936, 11.395], [-2.062, 8.063, 11.48], [-6.015, 12.025, 11.523], [-1.712, 1.747, 12.693], [-6.238, 6.274, 12.813], [-6.181, 14.13, 13.072], [1.894, 1.88, 13.144], [-5.987, 9.953, 13.22], [-1.091, 4.726, 13.678], [-3.155, 7.253, 13.71], [-3.735, 9.717, 14.912], [-8.171, 14.051, 14.978], [-0.241, 2.279, 14.985], [1.271, 4.768, 15.031], [-5.813, 11.926, 15.092], [-0.78, 6.96, 15.171], [-8.073, 10.216, 15.169], [-5.296, 7.259, 15.439], [-3.152, 5.208, 15.54], [-10.29, 12.209, 15.55], [-7.522, 8.002, 15.658], [-2.428, 2.968, 15.727], [3.33, 4.075, 16.014], [-1.631, 8.98, 16.09], [-6.272, 13.868, 16.302], [-4.277, 8.788, 17.051], [0.51, 3.795, 17.046], [-6.64, 11.039, 17.105], [-9.042, 13.483, 17.129], [-1.814, 6.312, 17.179], [0.409, 1.388, 17.86], [-6.758, 8.561, 17.897], [-1.932, 3.76, 17.924], [-9.052, 11.034, 17.978], [-4.374, 6.187, 17.966], [-7.09, 13.022, 18.613], [2.471, 3.349, 18.561], [0.037, 5.727, 18.622], [-2.405, 8.219, 18.552], [-4.799, 10.568, 18.678], [-8.662, 9.002, 19.316], [-11.099, 11.49, 19.29], [-1.519, 1.816, 19.26], [-3.908, 4.197, 19.266], [-6.338, 6.646, 19.308], [-8.407, 11.745, 20.246], [1.199, 2.097, 20.164], [-1.235, 4.508, 20.218], [-3.642, 6.907, 20.188], [-6.027, 9.292, 20.256], [-5.949, 11.819, 21.057], [-8.315, 14.226, 21.001], [1.281, 4.58, 20.992], [-1.166, 7.012, 20.978], [-3.527, 9.374, 21.021], [-7.955, 9.808, 21.628], [-10.352, 12.247, 21.612], [-0.718, 2.57, 21.562], [-3.164, 4.997, 21.607], [-5.53, 7.362, 21.649], [-6.431, 13.736, 22.447], [3.214, 4.124, 22.375], [0.768, 6.51, 22.362], [-1.614, 8.9, 22.436], [-4.012, 11.307, 22.406], [-6.696, 11.016, 23.365], [-9.083, 13.472, 23.319], [0.475, 3.879, 23.3], [-1.882, 6.198, 23.313], [-4.322, 8.617, 23.355], [-9.185, 10.99, 24.05], [0.472, 1.433, 24.008], [-1.963, 3.723, 23.939], [-4.319, 6.13, 24.078], [-6.816, 8.569, 24.014]]}, "structure_relaxed_in_r2scan": {"lattice_angstrom": [[4.012, 4.012, 0.0], [-12.035, 12.035, 0.0], [-0.718, 0.557, 39.376]], "species": ["Pt", "Pt", "Pt", "Pt", "Pt", "Si", "Si", "Si", "Si", "Si", "Si", "Si", "Si", "Si", "Si", "Pt", "Pt", "Pt", "Pt", "Pt", "Pt", "Pt", "Pt", "Pt", "Pt", "Al", "In", "In", "In", "In", "In", "In", "P", "P", "P", "P", "P", "P", "Al", "Al", "Al", "Al", "Al", "Al", "P", "P", "P", "P", "P", "P", "In", "In", "In", "In", "In", "In", "P", "P", "P", "P", "P", "P", "Al", "Al", "Al", "Al", "Al", "Al", "P", "P", "P", "P", "P", "P", "In", "In", "In", "In", "In", "In", "P", "P", "P", "P", "P", "P", "Al", "Al", "Al", "Al", "Al", "Al", "P", "P", "P", "P", "P", "P", "In", "In", "In", "In", "In", "In", "P", "P", "P", "P", "P", "P", "Al", "Al", "Al", "Al", "Al", "Al", "P", "P", "P", "P", "P", "P", "In", "In", "In", "In", "In", "In", "In", "Pt", "Pt", "Pt", "Pt", "Pt", "Pt", "Pt", "Pt", "Pt", "Pt", "Si", "Si", "Si", "Si", "Si", "Si", "Si", "Si", "Si", "Si", "Pt", "Pt", "Pt", "Pt", "Pt", "Pt", "Pt", "Pt", "Pt", "Pt", "Si", "Si", "Si", "Si", "Si", "Si", "Si", "Si", "Si", "Si", "Pt", "Pt", "Pt", "Pt", "Pt", "Pt", "Pt", "Pt", "Pt", "Pt", "Si", "Si", "Si", "Si", "Si", "Si", "Si", "Si", "Si", "Si", "Pt", "Pt", "Pt", "Pt", "Pt"], "cartesian_positions_angstrom": [[-8.793, 14.961, -14.731], [-1.606, 7.662, -14.73], [-4.072, 10.084, -14.749], [0.708, 5.274, -14.639], [-6.426, 12.479, -14.68], [-5.589, 6.2, -14.029], [-10.385, 10.958, -13.98], [-0.754, 1.363, -13.929], [-3.123, 3.733, -13.89], [-8.035, 8.519, -13.889], [-10.048, 13.761, -13.073], [-2.897, 6.42, -12.958], [-7.737, 11.348, -12.934], [-4.863, 9.72, -12.527], [0.026, 4.583, -12.406], [-7.697, 13.802, -12.324], [-2.639, 8.956, -12.321], [-0.681, 6.836, -12.093], [2.261, 4.028, -12.172], [-4.9, 7.264, -12.034], [-7.081, 9.326, -11.886], [0.032, 2.262, -11.898], [-5.577, 11.866, -11.807], [-9.749, 11.81, -11.856], [-2.282, 4.357, -11.758], [-4.56, 5.048, -10.794], [-3.148, 10.993, -10.484], [1.951, 6.042, -10.132], [-6.144, 13.968, -9.927], [-9.909, 13.722, -9.883], [-1.764, 5.859, -9.626], [-6.2, 10.336, -9.531], [-4.086, 5.949, -8.506], [-0.002, 1.989, -8.404], [-8.03, 14.021, -8.208], [-4.014, 10.106, -8.26], [-8.245, 10.07, -8.135], [0.24, 5.971, -8.201], [-4.019, 7.979, -7.11], [-0.031, 0.034, -7.03], [-3.97, 4.02, -7.02], [0.055, 3.927, -7.0], [-8.103, 12.071, -6.879], [-8.046, 8.046, -6.905], [-6.054, 12.034, -5.653], [-10.11, 12.048, -5.65], [-2.012, 8.008, -5.759], [-5.98, 8.025, -5.715], [2.02, 4.005, -5.674], [-1.975, 4.021, -5.706], [-6.018, 10.03, -4.14], [-6.018, 14.041, -4.14], [-2.006, 6.018, -4.14], [-2.006, 10.03, -4.14], [-10.03, 14.041, -4.14], [2.006, 6.018, -4.14], [-4.012, 10.03, -2.588], [-8.024, 10.03, -2.588], [0.0, 6.018, -2.588], [-4.012, 6.018, -2.588], [-8.024, 14.041, -2.588], [0.0, 2.006, -2.588], [-4.012, 12.035, -1.294], [-8.024, 12.035, -1.294], [0.0, 8.024, -1.294], [-4.012, 8.024, -1.294], [0.0, 0.0, -1.294], [0.0, 4.012, -1.294], [-6.018, 12.035, 0.0], [-10.03, 12.035, 0.0], [-2.006, 8.024, 0.0], [-6.018, 8.024, 0.0], [2.006, 4.012, 0.0], [-2.006, 4.012, 0.0], [-6.018, 10.03, 1.552], [-6.018, 14.041, 1.552], [-2.006, 6.018, 1.552], [-2.006, 10.03, 1.552], [-10.03, 14.041, 1.552], [2.006, 6.018, 1.552], [-4.012, 10.03, 3.104], [-8.024, 10.03, 3.104], [0.0, 6.018, 3.104], [-4.012, 6.018, 3.104], [-8.024, 14.041, 3.104], [0.0, 2.006, 3.104], [-4.012, 12.035, 4.398], [-8.024, 12.035, 4.398], [0.0, 8.024, 4.398], [-4.012, 8.024, 4.398], [0.0, 0.0, 4.398], [0.0, 4.012, 4.398], [-6.013, 12.004, 5.682], [-10.03, 12.016, 5.669], [-2.008, 8.024, 5.722], [-6.011, 8.017, 5.701], [2.002, 4.0, 5.686], [-2.011, 4.03, 5.708], [-10.008, 10.008, 7.209], [1.987, 6.01, 7.226], [-10.016, 14.01, 7.22], [-6.017, 10.015, 7.265], [-6.013, 6.026, 7.277], [-2.017, 6.02, 7.301], [-0.003, 1.937, 8.736], [-7.994, 13.94, 8.736], [-4.014, 10.072, 8.825], [-8.039, 10.038, 8.792], [0.018, 6.018, 8.84], [-4.027, 6.002, 8.886], [-7.984, 15.942, 9.98], [0.039, 3.934, 10.026], [-4.017, 8.072, 10.112], [-4.112, 12.092, 10.135], [-7.99, 12.002, 10.15], [0.008, 7.991, 10.204], [2.059, 3.725, 11.252], [-6.069, 8.232, 11.338], [-10.055, 11.995, 11.333], [-1.906, 3.945, 11.408], [-2.046, 8.019, 11.492], [-6.043, 12.023, 11.555], [-1.757, 1.737, 12.678], [-6.296, 6.24, 12.785], [-6.307, 14.153, 13.06], [1.937, 1.826, 13.079], [-6.014, 9.941, 13.255], [-1.037, 4.714, 13.691], [-3.126, 7.21, 13.714], [-3.69, 9.643, 14.943], [-8.254, 14.187, 15.021], [-0.195, 2.307, 14.974], [1.334, 4.765, 15.044], [-5.825, 11.96, 15.08], [-0.76, 6.99, 15.231], [-8.038, 10.166, 15.307], [-5.294, 7.243, 15.383], [-3.077, 5.188, 15.556], [-10.27, 12.23, 15.479], [-7.528, 7.929, 15.599], [-2.356, 2.97, 15.726], [3.348, 4.157, 16.117], [-1.615, 8.994, 16.15], [-6.323, 13.905, 16.27], [-4.282, 8.771, 17.071], [0.518, 3.863, 17.077], [-6.674, 11.12, 17.113], [-9.096, 13.532, 17.148], [-1.817, 6.302, 17.218], [0.446, 1.458, 17.856], [-6.772, 8.573, 17.824], [-1.938, 3.782, 17.932], [-9.1, 11.12, 17.908], [-4.371, 6.244, 17.936], [-7.118, 13.083, 18.604], [2.462, 3.423, 18.605], [0.025, 5.759, 18.646], [-2.371, 8.234, 18.544], [-4.827, 10.602, 18.606], [-8.677, 9.072, 19.24], [-11.1, 11.547, 19.278], [-1.503, 1.862, 19.284], [-3.881, 4.267, 19.281], [-6.332, 6.711, 19.274], [-8.435, 11.785, 20.196], [1.186, 2.161, 20.176], [-1.244, 4.544, 20.244], [-3.638, 6.948, 20.183], [-6.022, 9.346, 20.207], [-5.968, 11.869, 20.989], [-8.315, 14.276, 20.987], [1.269, 4.629, 21.019], [-1.164, 7.073, 20.97], [-3.52, 9.418, 20.947], [-7.96, 9.844, 21.537], [-10.352, 12.302, 21.571], [-0.722, 2.616, 21.569], [-3.168, 5.057, 21.618], [-5.528, 7.422, 21.594], [-6.425, 13.774, 22.384], [3.203, 4.155, 22.366], [0.764, 6.568, 22.351], [-1.63, 8.958, 22.389], [-4.042, 11.344, 22.318], [-6.718, 11.084, 23.28], [-9.079, 13.525, 23.28], [0.492, 3.92, 23.318], [-1.874, 6.258, 23.297], [-4.309, 8.7, 23.287], [-9.17, 11.026, 23.953], [0.478, 1.461, 23.958], [-1.99, 3.755, 23.952], [-4.367, 6.223, 24.015], [-6.84, 8.604, 23.921]]}}, {"contact_face": "(100)", "contact_strains_percent": [4.7, -4.6], "area_angstrom2": 64.4, "formula": "Al16In16P34Pt30Si24", "electron_barrier_eV": 1.14, "hole_barrier_eV": 1.09, "interface_energy_J_per_m2": 0.81, "rough_electron_barriers_at_the_semiconductors_upper_and_lower_faces_from_the_field_in_its_middle_eV": [0.95, 1.33], "k_mesh": [6, 2, 1], "largest_force_eV_per_angstrom": 0.076, "relaxation_settled": true, "thickest_mixed_layer_angstrom": 0.0, "contact_atoms": 54, "contact_atoms_over_3.6_angstrom_from_the_semiconductors": 33, "structure_from_the_learned_potential": {"lattice_angstrom": [[4.012, 4.012, 0.0], [-8.024, 8.024, 0.0], [2.675, -4.594, 36.328]], "species": ["Pt", "Pt", "Pt", "Pt", "Pt", "Pt", "Si", "Si", "Si", "Si", "Si", "Si", "Pt", "Pt", "Pt", "Pt", "Pt", "Pt", "P", "P", "In", "In", "In", "In", "P", "P", "P", "P", "Al", "Al", "Al", "Al", "P", "P", "P", "P", "In", "In", "In", "In", "P", "P", "P", "P", "Al", "Al", "Al", "Al", "P", "P", "P", "P", "In", "In", "In", "In", "P", "P", "P", "P", "Al", "Al", "Al", "Al", "P", "P", "P", "P", "In", "In", "In", "In", "P", "P", "P", "P", "Al", "Al", "Al", "Al", "P", "P", "P", "P", "Pt", "Pt", "Pt", "Pt", "Pt", "Pt", "Si", "Si", "Si", "Si", "Si", "Si", "Pt", "Pt", "Pt", "Pt", "Pt", "Pt", "Si", "Si", "Si", "Si", "Si", "Si", "Pt", "Pt", "Pt", "Pt", "Pt", "Pt", "Si", "Si", "Si", "Si", "Si", "Si"], "cartesian_positions_angstrom": [[-3.32, 9.873, -15.197], [-0.697, 7.184, -15.156], [1.96, 4.509, -14.994], [-7.213, 8.77, -15.078], [-4.461, 6.085, -15.109], [-1.839, 3.338, -14.919], [-5.036, 8.447, -14.144], [-2.342, 5.585, -14.056], [0.275, 3.071, -13.808], [-1.642, 9.181, -13.2], [3.585, 3.934, -13.106], [0.96, 6.442, -12.887], [-1.329, 6.966, -12.46], [-4.202, 6.906, -12.44], [-3.837, 9.772, -12.399], [1.297, 1.401, -12.358], [-1.53, 4.065, -12.188], [1.497, 4.252, -12.077], [-6.286, 7.316, -11.461], [-2.767, 8.021, -10.929], [-1.902, 2.094, -10.127], [1.99, 2.488, -9.997], [-1.831, 5.54, -9.966], [-2.008, 9.998, -9.328], [0.115, 6.024, -8.384], [0.006, 2.043, -8.379], [-3.805, 5.951, -8.233], [-4.21, 10.08, -8.185], [0.025, 4.032, -7.054], [0.038, 7.954, -6.98], [-0.031, 0.085, -6.985], [-4.014, 8.013, -6.972], [-1.992, 8.028, -5.702], [-6.033, 8.009, -5.699], [1.988, 4.027, -5.684], [-1.964, 4.006, -5.696], [-2.006, 6.018, -4.14], [-2.006, 10.03, -4.14], [2.006, 2.006, -4.14], [2.006, 6.018, -4.14], [0.0, 6.018, -2.588], [-4.012, 6.018, -2.588], [-4.012, 10.03, -2.588], [0.0, 2.006, -2.588], [0.0, 8.024, -1.294], [-4.012, 8.024, -1.294], [0.0, 0.0, -1.294], [0.0, 4.012, -1.294], [-2.006, 8.024, 0.0], [-6.018, 8.024, 0.0], [2.006, 4.012, 0.0], [-2.006, 4.012, 0.0], [-2.006, 6.018, 1.552], [-2.006, 10.03, 1.552], [2.006, 2.006, 1.552], [2.006, 6.018, 1.552], [0.0, 6.018, 3.104], [-4.012, 6.018, 3.104], [-4.012, 10.03, 3.104], [0.0, 2.006, 3.104], [0.0, 8.024, 4.398], [-4.012, 8.024, 4.398], [0.0, 0.0, 4.398], [0.0, 4.012, 4.398], [-2.016, 8.016, 5.702], [-6.006, 8.01, 5.689], [2.015, 3.992, 5.714], [-2.015, 4.029, 5.677], [-2.014, 2.03, 7.22], [-6.021, 6.017, 7.241], [-2.06, 6.007, 7.258], [-5.962, 9.992, 7.269], [0.013, 1.992, 8.74], [-0.034, 6.077, 8.753], [-4.066, 5.999, 8.866], [-3.941, 9.979, 8.875], [0.056, 4.055, 9.973], [3.916, 4.007, 10.101], [-4.02, 7.968, 10.208], [-0.099, 8.017, 10.194], [-1.955, 3.745, 11.113], [-6.11, 8.566, 11.237], [1.936, 4.172, 11.424], [-1.908, 7.248, 11.746], [-4.034, 7.657, 12.728], [1.486, 2.258, 12.814], [-1.602, 2.153, 12.815], [-4.343, 4.738, 12.833], [-1.49, 5.158, 12.876], [-6.798, 7.483, 13.151], [-2.486, 9.23, 13.665], [2.99, 3.901, 13.734], [0.254, 6.584, 13.752], [-0.208, 3.168, 14.494], [-3.034, 5.846, 14.608], [-5.537, 8.505, 14.805], [-3.305, 7.99, 15.588], [-0.661, 5.278, 15.562], [1.994, 2.65, 15.619], [2.244, 5.512, 15.582], [-0.461, 8.177, 15.691], [-3.142, 10.867, 15.817], [0.344, 1.088, 16.613], [-2.3, 3.75, 16.537], [-4.969, 6.43, 16.63], [0.876, 4.586, 17.408], [-1.82, 7.284, 17.512], [-4.479, 9.934, 17.568], [1.26, 2.446, 18.387], [-1.409, 5.11, 18.357], [-4.068, 7.774, 18.455], [-1.603, 2.227, 18.418], [-4.279, 4.918, 18.509], [-6.923, 7.573, 18.582], [2.93, 3.96, 19.415], [0.263, 6.646, 19.372], [-2.412, 9.283, 19.516], [-0.241, 3.12, 20.267], [-2.935, 5.83, 20.332], [-5.605, 8.423, 20.42]]}, "structure_relaxed_in_r2scan": {"lattice_angstrom": [[4.012, 4.012, 0.0], [-8.024, 8.024, 0.0], [2.568, -4.569, 36.315]], "species": ["Pt", "Pt", "Pt", "Pt", "Pt", "Pt", "Si", "Si", "Si", "Si", "Si", "Si", "Pt", "Pt", "Pt", "Pt", "Pt", "Pt", "P", "P", "In", "In", "In", "In", "P", "P", "P", "P", "Al", "Al", "Al", "Al", "P", "P", "P", "P", "In", "In", "In", "In", "P", "P", "P", "P", "Al", "Al", "Al", "Al", "P", "P", "P", "P", "In", "In", "In", "In", "P", "P", "P", "P", "Al", "Al", "Al", "Al", "P", "P", "P", "P", "In", "In", "In", "In", "P", "P", "P", "P", "Al", "Al", "Al", "Al", "P", "P", "P", "P", "Pt", "Pt", "Pt", "Pt", "Pt", "Pt", "Si", "Si", "Si", "Si", "Si", "Si", "Pt", "Pt", "Pt", "Pt", "Pt", "Pt", "Si", "Si", "Si", "Si", "Si", "Si", "Pt", "Pt", "Pt", "Pt", "Pt", "Pt", "Si", "Si", "Si", "Si", "Si", "Si"], "cartesian_positions_angstrom": [[-3.212, 9.823, -15.199], [-0.576, 7.137, -15.158], [2.079, 4.49, -15.012], [-7.079, 8.744, -15.047], [-4.334, 6.041, -15.109], [-1.702, 3.336, -14.929], [-4.934, 8.431, -14.107], [-2.242, 5.568, -14.054], [0.416, 3.051, -13.875], [-1.608, 9.229, -13.206], [3.653, 3.954, -13.084], [0.986, 6.486, -12.977], [-1.274, 7.022, -12.485], [-4.173, 6.912, -12.422], [-3.798, 9.795, -12.421], [1.319, 1.432, -12.336], [-1.473, 4.052, -12.198], [1.532, 4.318, -12.143], [-6.259, 7.342, -11.407], [-2.694, 7.964, -10.904], [-1.964, 2.052, -10.1], [1.94, 2.531, -10.002], [-1.933, 5.469, -9.961], [-2.068, 9.99, -9.316], [0.044, 6.021, -8.39], [-0.027, 2.059, -8.373], [-3.863, 5.933, -8.222], [-4.267, 10.073, -8.192], [-0.014, 4.038, -7.045], [-0.01, 7.942, -6.97], [-0.059, 0.082, -6.989], [-4.055, 8.005, -6.969], [-2.03, 8.027, -5.693], [-6.064, 8.011, -5.695], [1.963, 4.029, -5.683], [-2.002, 4.006, -5.69], [-2.006, 6.018, -4.14], [-2.006, 10.03, -4.14], [2.006, 2.006, -4.14], [2.006, 6.018, -4.14], [0.0, 6.018, -2.588], [-4.012, 6.018, -2.588], [-4.012, 10.03, -2.588], [0.0, 2.006, -2.588], [0.0, 8.024, -1.294], [-4.012, 8.024, -1.294], [0.0, 0.0, -1.294], [0.0, 4.012, -1.294], [-2.006, 8.024, 0.0], [-6.018, 8.024, 0.0], [2.006, 4.012, 0.0], [-2.006, 4.012, 0.0], [-2.006, 6.018, 1.552], [-2.006, 10.03, 1.552], [2.006, 2.006, 1.552], [2.006, 6.018, 1.552], [0.0, 6.018, 3.104], [-4.012, 6.018, 3.104], [-4.012, 10.03, 3.104], [0.0, 2.006, 3.104], [0.0, 8.024, 4.398], [-4.012, 8.024, 4.398], [0.0, 0.0, 4.398], [0.0, 4.012, 4.398], [-2.016, 8.028, 5.708], [-6.005, 8.026, 5.697], [2.018, 3.995, 5.722], [-2.011, 4.032, 5.683], [-1.991, 2.034, 7.221], [-6.01, 6.033, 7.248], [-2.054, 6.014, 7.256], [-5.937, 9.997, 7.287], [0.033, 1.99, 8.756], [-0.02, 6.089, 8.74], [-4.054, 5.994, 8.87], [-3.919, 9.998, 8.904], [0.093, 4.065, 9.947], [3.956, 4.024, 10.151], [-3.968, 7.964, 10.184], [-0.093, 8.013, 10.188], [-1.924, 3.772, 11.091], [-6.028, 8.612, 11.244], [1.938, 4.211, 11.432], [-1.88, 7.257, 11.728], [-4.017, 7.697, 12.671], [1.493, 2.319, 12.82], [-1.643, 2.2, 12.797], [-4.351, 4.737, 12.857], [-1.508, 5.176, 12.848], [-6.807, 7.498, 13.087], [-2.496, 9.244, 13.664], [3.011, 3.901, 13.785], [0.247, 6.583, 13.779], [-0.198, 3.122, 14.51], [-3.015, 5.8, 14.647], [-5.56, 8.474, 14.785], [-3.331, 7.957, 15.559], [-0.657, 5.236, 15.554], [2.018, 2.598, 15.626], [2.249, 5.481, 15.568], [-0.465, 8.151, 15.689], [-3.135, 10.836, 15.757], [0.349, 1.065, 16.614], [-2.3, 3.724, 16.549], [-4.978, 6.408, 16.637], [0.852, 4.596, 17.407], [-1.845, 7.29, 17.492], [-4.5, 9.94, 17.529], [1.235, 2.449, 18.381], [-1.441, 5.123, 18.364], [-4.112, 7.793, 18.435], [-1.661, 2.244, 18.425], [-4.328, 4.938, 18.512], [-6.972, 7.576, 18.538], [2.895, 3.969, 19.395], [0.215, 6.678, 19.378], [-2.462, 9.3, 19.494], [-0.242, 3.1, 20.248], [-2.935, 5.827, 20.298], [-5.609, 8.416, 20.361]]}}, {"contact_face": "(001)", "contact_strains_percent": [4.7, 1.1], "area_angstrom2": 64.4, "formula": "Al16In22P33Pt36Si30", "electron_barrier_eV": 1.24, "hole_barrier_eV": 1.0, "interface_energy_J_per_m2": 0.71, "rough_electron_barriers_at_the_semiconductors_upper_and_lower_faces_from_the_field_in_its_middle_eV": [1.31, 1.17], "k_mesh": [6, 2, 1], "largest_force_eV_per_angstrom": 0.072, "relaxation_settled": true, "thickest_mixed_layer_angstrom": 0.0, "contact_atoms": 66, "contact_atoms_over_3.6_angstrom_from_the_semiconductors": 46, "structure_from_the_learned_potential": {"lattice_angstrom": [[4.012, 4.012, 0.0], [-8.024, 8.024, 0.0], [0.89, -4.559, 41.845]], "species": ["Pt", "Pt", "Pt", "Si", "Si", "Si", "Si", "Si", "Si", "Pt", "Pt", "Pt", "Pt", "Pt", "Pt", "In", "P", "In", "In", "In", "In", "P", "P", "P", "P", "Al", "Al", "Al", "Al", "P", "P", "P", "P", "In", "In", "In", "In", "P", "P", "P", "P", "Al", "Al", "Al", "Al", "P", "P", "P", "P", "In", "In", "In", "In", "P", "P", "P", "P", "Al", "Al", "Al", "Al", "P", "P", "P", "P", "In", "In", "In", "In", "P", "P", "P", "P", "Al", "Al", "Al", "Al", "P", "P", "P", "P", "In", "In", "In", "In", "In", "Pt", "Pt", "Pt", "Pt", "Pt", "Pt", "Si", "Si", "Si", "Si", "Si", "Si", "Pt", "Pt", "Pt", "Pt", "Pt", "Pt", "Si", "Si", "Si", "Si", "Si", "Si", "Pt", "Pt", "Pt", "Pt", "Pt", "Pt", "Si", "Si", "Si", "Si", "Si", "Si", "Pt", "Pt", "Pt", "Pt", "Pt", "Pt", "Si", "Si", "Si", "Si", "Si", "Si", "Pt", "Pt", "Pt"], "cartesian_positions_angstrom": [[-1.926, 3.536, -15.022], [-4.631, 6.242, -14.796], [0.702, 0.884, -14.79], [-1.762, 5.963, -14.312], [0.909, 3.375, -14.172], [-4.8, 8.619, -14.099], [0.99, 6.231, -13.331], [-1.62, 8.698, -13.13], [3.482, 3.75, -12.961], [-3.194, 4.722, -12.793], [-0.582, 2.219, -12.69], [-3.665, 9.612, -12.216], [-6.205, 8.019, -12.142], [-0.991, 6.548, -12.09], [1.326, 4.296, -11.916], [-3.74, 7.028, -11.564], [-1.242, 4.126, -11.364], [1.91, 2.109, -10.33], [-6.288, 6.405, -9.929], [2.082, 5.83, -9.856], [-1.845, 6.004, -9.506], [-4.136, 6.009, -8.353], [0.111, 1.962, -8.359], [-4.207, 10.052, -8.371], [0.181, 6.04, -8.102], [-4.056, 8.052, -7.053], [-4.016, 12.026, -7.027], [0.05, 3.939, -6.984], [-4.02, 4.063, -6.928], [-2.053, 8.029, -5.714], [-6.026, 8.011, -5.708], [2.036, 4.003, -5.678], [-1.978, 4.028, -5.697], [-2.006, 6.018, -4.14], [-2.006, 10.03, -4.14], [2.006, 2.006, -4.14], [2.006, 6.018, -4.14], [0.0, 6.018, -2.588], [-4.012, 6.018, -2.588], [-4.012, 10.03, -2.588], [0.0, 2.006, -2.588], [0.0, 8.024, -1.294], [-4.012, 8.024, -1.294], [0.0, 0.0, -1.294], [0.0, 4.012, -1.294], [-2.006, 8.024, 0.0], [-6.018, 8.024, 0.0], [2.006, 4.012, 0.0], [-2.006, 4.012, 0.0], [-2.006, 6.018, 1.552], [-2.006, 10.03, 1.552], [2.006, 2.006, 1.552], [2.006, 6.018, 1.552], [0.0, 6.018, 3.104], [-4.012, 6.018, 3.104], [-4.012, 10.03, 3.104], [0.0, 2.006, 3.104], [0.0, 8.024, 4.398], [-4.012, 8.024, 4.398], [0.0, 0.0, 4.398], [0.0, 4.012, 4.398], [-2.014, 8.032, 5.683], [-6.023, 8.051, 5.706], [2.013, 3.965, 5.699], [-1.998, 3.995, 5.685], [-2.01, 6.017, 7.218], [-1.97, 1.972, 7.218], [-2.062, 10.044, 7.233], [-6.011, 10.024, 7.33], [-4.047, 6.026, 8.723], [0.026, 5.992, 8.724], [-0.026, 1.969, 8.867], [-3.992, 10.04, 8.906], [-4.004, 4.008, 9.976], [-0.048, 4.031, 10.078], [-4.007, 7.96, 10.115], [-7.995, 8.03, 10.261], [-1.936, 7.756, 11.297], [-2.068, 4.237, 11.34], [1.903, 3.981, 11.439], [-5.927, 8.024, 11.542], [1.618, 6.178, 12.675], [-5.658, 5.749, 12.713], [-1.914, 6.059, 13.377], [1.024, 3.264, 13.77], [-4.606, 8.826, 13.776], [-4.206, 6.26, 14.862], [-1.5, 3.496, 14.903], [-7.046, 8.891, 15.088], [0.302, 5.727, 15.104], [-2.292, 8.418, 15.315], [-4.952, 10.935, 15.509], [-1.25, 1.324, 15.837], [-3.711, 4.126, 15.821], [-6.364, 6.782, 15.986], [-3.423, 7.004, 16.994], [-0.764, 4.425, 16.987], [-6.114, 9.592, 17.14], [-0.978, 7.048, 17.581], [1.597, 4.408, 17.691], [-3.651, 9.702, 17.752], [-2.771, 4.828, 18.261], [-5.399, 7.457, 18.315], [-0.099, 2.119, 18.3], [-1.558, 8.996, 18.921], [-4.298, 11.718, 18.931], [1.065, 6.396, 18.914], [-1.702, 6.297, 19.888], [-4.372, 8.954, 19.991], [0.918, 3.61, 19.949], [-4.117, 6.048, 20.552], [-6.799, 8.714, 20.564], [-1.489, 3.414, 20.561], [-2.411, 8.347, 21.206], [-5.158, 11.078, 21.2], [0.202, 5.731, 21.199], [-3.542, 4.135, 21.875], [-6.168, 6.781, 21.809], [-0.873, 1.467, 21.799], [-3.45, 6.836, 22.835], [-6.132, 9.517, 22.821], [-0.828, 4.209, 22.843], [-1.035, 7.107, 23.5], [-3.699, 9.762, 23.389], [1.598, 4.491, 23.44], [-2.735, 4.804, 24.167], [-5.389, 7.431, 24.089], [-0.041, 2.106, 24.057], [-1.616, 9.042, 24.772], [-4.298, 11.713, 24.601], [1.024, 6.39, 24.79], [-1.706, 6.285, 25.813], [-4.323, 8.92, 25.674], [0.961, 3.62, 25.691], [-4.159, 6.076, 26.44], [-6.799, 8.724, 26.275], [-1.423, 3.404, 26.369]]}, "structure_relaxed_in_r2scan": {"lattice_angstrom": [[4.012, 4.012, 0.0], [-8.024, 8.024, 0.0], [0.951, -4.55, 41.796]], "species": ["Pt", "Pt", "Pt", "Si", "Si", "Si", "Si", "Si", "Si", "Pt", "Pt", "Pt", "Pt", "Pt", "Pt", "In", "P", "In", "In", "In", "In", "P", "P", "P", "P", "Al", "Al", "Al", "Al", "P", "P", "P", "P", "In", "In", "In", "In", "P", "P", "P", "P", "Al", "Al", "Al", "Al", "P", "P", "P", "P", "In", "In", "In", "In", "P", "P", "P", "P", "Al", "Al", "Al", "Al", "P", "P", "P", "P", "In", "In", "In", "In", "P", "P", "P", "P", "Al", "Al", "Al", "Al", "P", "P", "P", "P", "In", "In", "In", "In", "In", "Pt", "Pt", "Pt", "Pt", "Pt", "Pt", "Si", "Si", "Si", "Si", "Si", "Si", "Pt", "Pt", "Pt", "Pt", "Pt", "Pt", "Si", "Si", "Si", "Si", "Si", "Si", "Pt", "Pt", "Pt", "Pt", "Pt", "Pt", "Si", "Si", "Si", "Si", "Si", "Si", "Pt", "Pt", "Pt", "Pt", "Pt", "Pt", "Si", "Si", "Si", "Si", "Si", "Si", "Pt", "Pt", "Pt"], "cartesian_positions_angstrom": [[-1.993, 3.506, -15.01], [-4.684, 6.235, -14.794], [0.644, 0.887, -14.771], [-1.87, 5.935, -14.319], [0.834, 3.379, -14.17], [-4.732, 8.615, -14.137], [0.922, 6.217, -13.294], [-1.673, 8.676, -13.182], [3.443, 3.767, -12.943], [-3.248, 4.701, -12.751], [-0.629, 2.23, -12.628], [-3.664, 9.665, -12.265], [-6.206, 8.036, -12.174], [-1.094, 6.558, -12.118], [1.309, 4.255, -11.94], [-3.762, 7.059, -11.552], [-1.331, 4.147, -11.324], [1.953, 2.131, -10.289], [-6.27, 6.385, -9.932], [2.11, 5.753, -9.847], [-1.818, 6.026, -9.483], [-4.117, 6.007, -8.361], [0.131, 1.962, -8.35], [-4.182, 10.05, -8.359], [0.216, 6.041, -8.099], [-4.039, 8.042, -7.044], [-3.999, 12.031, -7.018], [0.058, 3.942, -6.981], [-4.006, 4.056, -6.927], [-2.04, 8.029, -5.71], [-6.016, 8.013, -5.704], [2.045, 4.002, -5.676], [-1.968, 4.028, -5.694], [-2.006, 6.018, -4.14], [-2.006, 10.03, -4.14], [2.006, 2.006, -4.14], [2.006, 6.018, -4.14], [0.0, 6.018, -2.588], [-4.012, 6.018, -2.588], [-4.012, 10.03, -2.588], [0.0, 2.006, -2.588], [0.0, 8.024, -1.294], [-4.012, 8.024, -1.294], [0.0, 0.0, -1.294], [0.0, 4.012, -1.294], [-2.006, 8.024, 0.0], [-6.018, 8.024, 0.0], [2.006, 4.012, 0.0], [-2.006, 4.012, 0.0], [-2.006, 6.018, 1.552], [-2.006, 10.03, 1.552], [2.006, 2.006, 1.552], [2.006, 6.018, 1.552], [0.0, 6.018, 3.104], [-4.012, 6.018, 3.104], [-4.012, 10.03, 3.104], [0.0, 2.006, 3.104], [0.0, 8.024, 4.398], [-4.012, 8.024, 4.398], [0.0, 0.0, 4.398], [0.0, 4.012, 4.398], [-2.014, 8.034, 5.686], [-6.021, 8.05, 5.707], [2.011, 3.973, 5.701], [-2.001, 4.001, 5.688], [-2.009, 6.021, 7.222], [-1.968, 1.977, 7.222], [-2.055, 10.044, 7.236], [-6.008, 10.026, 7.327], [-4.041, 6.028, 8.733], [0.025, 5.994, 8.73], [-0.022, 1.973, 8.86], [-3.99, 10.051, 8.896], [-4.006, 4.005, 9.978], [-0.04, 4.027, 10.081], [-4.018, 7.978, 10.11], [-7.997, 8.038, 10.257], [-1.941, 7.776, 11.296], [-2.063, 4.238, 11.341], [1.906, 3.978, 11.461], [-5.939, 8.068, 11.544], [1.659, 6.176, 12.697], [-5.616, 5.788, 12.686], [-1.931, 6.068, 13.352], [1.011, 3.257, 13.791], [-4.58, 8.792, 13.812], [-4.225, 6.21, 14.891], [-1.547, 3.497, 14.946], [-7.055, 8.848, 15.1], [0.319, 5.67, 15.176], [-2.278, 8.327, 15.317], [-4.969, 10.914, 15.521], [-1.241, 1.329, 15.828], [-3.688, 4.131, 15.884], [-6.392, 6.715, 15.93], [-3.414, 6.92, 17.001], [-0.779, 4.336, 17.035], [-6.103, 9.561, 17.135], [-0.969, 7.064, 17.605], [1.604, 4.457, 17.692], [-3.64, 9.734, 17.764], [-2.754, 4.857, 18.327], [-5.382, 7.489, 18.292], [-0.059, 2.153, 18.29], [-1.57, 9.011, 18.922], [-4.318, 11.748, 18.91], [1.055, 6.42, 18.932], [-1.683, 6.298, 19.909], [-4.358, 8.936, 19.979], [0.94, 3.628, 19.942], [-4.154, 6.095, 20.563], [-6.822, 8.743, 20.539], [-1.493, 3.441, 20.571], [-2.386, 8.327, 21.198], [-5.118, 11.052, 21.189], [0.236, 5.719, 21.205], [-3.554, 4.15, 21.844], [-6.201, 6.799, 21.788], [-0.871, 1.476, 21.776], [-3.456, 6.861, 22.834], [-6.127, 9.532, 22.792], [-0.812, 4.226, 22.837], [-1.018, 7.102, 23.477], [-3.665, 9.738, 23.384], [1.642, 4.47, 23.422], [-2.747, 4.828, 24.134], [-5.421, 7.472, 24.059], [-0.046, 2.129, 24.028], [-1.597, 9.054, 24.744], [-4.285, 11.708, 24.578], [1.025, 6.393, 24.729], [-1.709, 6.294, 25.778], [-4.338, 8.908, 25.667], [0.97, 3.618, 25.654], [-4.18, 6.1, 26.407], [-6.839, 8.739, 26.258], [-1.432, 3.398, 26.296]]}}, {"contact_face": "(001)", "contact_strains_percent": [-0.7, -4.1], "area_angstrom2": 96.6, "formula": "Al24In31P48Pt51Si40", "electron_barrier_eV": 1.43, "hole_barrier_eV": 0.8, "interface_energy_J_per_m2": 0.62, "rough_electron_barriers_at_the_semiconductors_upper_and_lower_faces_from_the_field_in_its_middle_eV": [1.36, 1.5], "k_mesh": [4, 4, 1], "largest_force_eV_per_angstrom": 0.111, "relaxation_settled": true, "thickest_mixed_layer_angstrom": 1.1, "contact_atoms": 91, "contact_atoms_over_3.6_angstrom_from_the_semiconductors": 62, "structure_from_the_learned_potential": {"lattice_angstrom": [[4.012, 8.024, 0.0], [-8.024, 8.024, 0.0], [-0.47, 1.356, 39.608]], "species": ["Pt", "Pt", "Pt", "Pt", "Pt", "Si", "Si", "Si", "Si", "Si", "Si", "Si", "Si", "Si", "Pt", "Pt", "Pt", "Pt", "Pt", "Pt", "Pt", "Pt", "Pt", "Pt", "Si", "In", "In", "In", "In", "In", "In", "Pt", "P", "P", "P", "P", "P", "P", "Al", "Al", "Al", "Al", "Al", "Al", "P", "P", "P", "P", "P", "P", "In", "In", "In", "In", "In", "In", "P", "P", "P", "P", "P", "P", "Al", "Al", "Al", "Al", "Al", "Al", "P", "P", "P", "P", "P", "P", "In", "In", "In", "In", "In", "In", "P", "P", "P", "P", "P", "P", "Al", "Al", "Al", "Al", "Al", "Al", "P", "P", "P", "P", "P", "P", "In", "In", "In", "In", "In", "In", "P", "P", "P", "P", "P", "P", "Al", "Al", "Al", "Al", "Al", "Al", "P", "P", "P", "P", "P", "P", "In", "In", "In", "In", "In", "In", "In", "Pt", "Pt", "Pt", "Pt", "Pt", "Pt", "Pt", "Pt", "Pt", "Pt", "Si", "Si", "Si", "Si", "Si", "Si", "Si", "Si", "Si", "Si", "Pt", "Pt", "Pt", "Pt", "Pt", "Pt", "Pt", "Pt", "Pt", "Pt", "Si", "Si", "Si", "Si", "Si", "Si", "Si", "Si", "Si", "Si", "Pt", "Pt", "Pt", "Pt", "Pt", "Pt", "Pt", "Pt", "Pt", "Pt", "Si", "Si", "Si", "Si", "Si", "Si", "Si", "Si", "Si", "Si", "Pt", "Pt", "Pt", "Pt", "Pt"], "cartesian_positions_angstrom": [[-5.06, 7.412, -14.997], [-1.7, 9.14, -14.979], [-2.563, 2.671, -14.886], [0.68, 4.318, -14.892], [-4.168, 13.914, -14.873], [0.552, 8.416, -14.045], [-1.794, 13.209, -14.034], [-2.886, 7.283, -13.938], [-0.135, 1.936, -14.016], [-4.992, 11.513, -13.968], [-2.488, 10.46, -13.049], [3.276, 7.401, -12.992], [0.082, 5.661, -12.952], [-3.356, 3.986, -12.872], [-1.051, 3.402, -12.371], [-6.561, 6.681, -12.344], [2.414, 5.171, -12.353], [-0.236, 9.857, -12.289], [-2.12, 5.875, -12.243], [-2.911, 8.404, -11.778], [1.177, 7.579, -11.926], [0.437, 1.106, -11.894], [-1.493, 12.238, -11.872], [-4.486, 10.654, -11.85], [-5.258, 8.398, -11.432], [0.975, 3.636, -10.69], [1.942, 9.734, -10.274], [-1.925, 10.324, -9.846], [-2.017, 13.852, -9.78], [2.096, 6.35, -9.738], [-2.069, 6.658, -9.732], [-5.988, 9.594, -9.541], [-0.045, 1.93, -8.408], [-4.048, 10.036, -8.336], [0.122, 10.037, -8.323], [-0.022, 6.029, -8.3], [-4.019, 6.049, -8.216], [-3.986, 14.041, -8.205], [-0.047, 3.949, -7.058], [-3.97, 3.994, -6.998], [-7.983, 8.057, -6.984], [-4.053, 11.995, -6.978], [0.032, 8.054, -6.987], [-4.011, 8.074, -6.977], [-2.002, 12.028, -5.713], [-6.001, 8.037, -5.668], [1.951, 4.004, -5.71], [2.034, 8.023, -5.687], [-1.996, 4.007, -5.681], [-1.983, 8.03, -5.693], [-2.006, 10.03, -4.14], [-6.018, 6.018, -4.14], [-6.018, 10.03, -4.14], [2.006, 6.018, -4.14], [2.006, 10.03, -4.14], [-2.006, 6.018, -4.14], [0.0, 10.03, -2.588], [-4.012, 6.018, -2.588], [-4.012, 10.03, -2.588], [-4.012, 14.041, -2.588], [0.0, 2.006, -2.588], [0.0, 6.018, -2.588], [0.0, 12.035, -1.294], [-4.012, 8.024, -1.294], [-4.012, 12.035, -1.294], [0.0, 0.0, -1.294], [0.0, 4.012, -1.294], [0.0, 8.024, -1.294], [-2.006, 12.035, 0.0], [-6.018, 8.024, 0.0], [2.006, 4.012, 0.0], [2.006, 8.024, 0.0], [-2.006, 4.012, 0.0], [-2.006, 8.024, 0.0], [-2.006, 10.03, 1.552], [-6.018, 6.018, 1.552], [-6.018, 10.03, 1.552], [2.006, 6.018, 1.552], [2.006, 10.03, 1.552], [-2.006, 6.018, 1.552], [0.0, 10.03, 3.104], [-4.012, 6.018, 3.104], [-4.012, 10.03, 3.104], [-4.012, 14.041, 3.104], [0.0, 2.006, 3.104], [0.0, 6.018, 3.104], [0.0, 12.035, 4.398], [-4.012, 8.024, 4.398], [-4.012, 12.035, 4.398], [0.0, 0.0, 4.398], [0.0, 4.012, 4.398], [0.0, 8.024, 4.398], [-2.003, 12.038, 5.698], [-6.021, 8.011, 5.702], [2.012, 4.001, 5.701], [2.0, 8.008, 5.684], [-2.006, 4.023, 5.685], [-2.004, 8.01, 5.682], [-2.003, 2.003, 7.213], [-2.01, 10.016, 7.23], [1.984, 6.013, 7.258], [-2.007, 6.021, 7.261], [-6.019, 10.017, 7.265], [-6.008, 6.011, 7.28], [0.009, 10.035, 8.756], [-4.03, 14.047, 8.798], [-0.03, 2.065, 8.79], [-3.989, 9.91, 8.806], [-0.018, 6.01, 8.838], [-3.987, 6.009, 8.85], [-4.115, 11.958, 9.992], [-7.92, 8.084, 10.059], [0.051, 8.057, 10.07], [-0.008, 11.999, 10.104], [-0.143, 4.03, 10.19], [-3.927, 7.954, 10.248], [-2.114, 12.091, 11.224], [2.109, 8.028, 11.295], [-6.105, 11.819, 11.331], [-5.976, 8.119, 11.484], [-1.81, 8.033, 11.518], [-2.169, 3.99, 11.596], [2.416, 5.868, 12.616], [-2.193, 10.208, 12.871], [-2.457, 14.035, 12.848], [2.038, 9.858, 13.076], [-6.0, 10.094, 13.332], [-3.428, 5.238, 13.652], [-0.583, 7.127, 13.675], [-3.698, 9.661, 15.022], [-4.654, 12.16, 14.95], [-0.66, 11.192, 15.052], [-7.037, 8.015, 15.022], [1.699, 6.308, 15.129], [-1.122, 4.869, 15.203], [-0.293, 2.304, 15.173], [0.76, 8.893, 15.351], [-1.778, 13.68, 15.414], [-2.67, 7.128, 15.512], [1.133, 4.093, 15.741], [-1.577, 9.225, 15.997], [-2.491, 3.1, 16.053], [-4.908, 7.898, 16.053], [-4.136, 14.25, 16.08], [-4.39, 10.782, 17.0], [0.477, 1.0, 17.093], [-1.081, 12.184, 17.155], [1.288, 7.365, 17.194], [-1.828, 5.75, 17.253], [2.182, 9.655, 17.975], [1.371, 3.236, 17.987], [-4.249, 6.444, 18.007], [-3.41, 12.88, 18.008], [-1.023, 8.073, 18.05], [0.174, 5.691, 18.658], [-2.286, 10.461, 18.446], [3.412, 7.266, 18.499], [-3.038, 4.05, 18.544], [-5.446, 8.862, 18.409], [-0.696, 3.413, 19.293], [-3.133, 8.219, 19.295], [2.498, 4.995, 19.268], [0.075, 9.848, 19.288], [-6.31, 6.642, 19.284], [-0.58, 7.177, 20.348], [-2.984, 11.894, 20.267], [2.647, 8.758, 20.256], [-3.81, 5.562, 20.294], [-6.201, 10.341, 20.268], [-1.454, 4.882, 21.15], [-3.889, 9.67, 21.135], [1.777, 6.488, 21.128], [-0.639, 11.315, 21.119], [-7.057, 8.095, 21.108], [-2.665, 7.288, 21.636], [-5.051, 12.09, 21.58], [0.588, 8.917, 21.594], [-1.906, 13.69, 21.569], [-0.265, 2.462, 21.601], [0.644, 4.736, 22.425], [-1.756, 9.519, 22.42], [-4.2, 14.391, 22.451], [-2.597, 3.156, 22.452], [-4.977, 7.859, 22.462], [-1.881, 5.781, 23.45], [-4.361, 10.574, 23.459], [1.277, 7.436, 23.44], [-1.078, 12.349, 23.43], [0.45, 1.015, 23.42], [1.381, 3.285, 24.169], [-1.126, 8.013, 24.302], [-3.445, 12.865, 24.186], [2.155, 9.656, 24.201], [-4.105, 6.481, 24.399]]}, "structure_relaxed_in_r2scan": {"lattice_angstrom": [[4.012, 8.024, 0.0], [-8.024, 8.024, 0.0], [-0.441, 1.428, 39.399]], "species": ["Pt", "Pt", "Pt", "Pt", "Pt", "Si", "Si", "Si", "Si", "Si", "Si", "Si", "Si", "Si", "Pt", "Pt", "Pt", "Pt", "Pt", "Pt", "Pt", "Pt", "Pt", "Pt", "Si", "In", "In", "In", "In", "In", "In", "Pt", "P", "P", "P", "P", "P", "P", "Al", "Al", "Al", "Al", "Al", "Al", "P", "P", "P", "P", "P", "P", "In", "In", "In", "In", "In", "In", "P", "P", "P", "P", "P", "P", "Al", "Al", "Al", "Al", "Al", "Al", "P", "P", "P", "P", "P", "P", "In", "In", "In", "In", "In", "In", "P", "P", "P", "P", "P", "P", "Al", "Al", "Al", "Al", "Al", "Al", "P", "P", "P", "P", "P", "P", "In", "In", "In", "In", "In", "In", "P", "P", "P", "P", "P", "P", "Al", "Al", "Al", "Al", "Al", "Al", "P", "P", "P", "P", "P", "P", "In", "In", "In", "In", "In", "In", "In", "Pt", "Pt", "Pt", "Pt", "Pt", "Pt", "Pt", "Pt", "Pt", "Pt", "Si", "Si", "Si", "Si", "Si", "Si", "Si", "Si", "Si", "Si", "Pt", "Pt", "Pt", "Pt", "Pt", "Pt", "Pt", "Pt", "Pt", "Pt", "Si", "Si", "Si", "Si", "Si", "Si", "Si", "Si", "Si", "Si", "Pt", "Pt", "Pt", "Pt", "Pt", "Pt", "Pt", "Pt", "Pt", "Pt", "Si", "Si", "Si", "Si", "Si", "Si", "Si", "Si", "Si", "Si", "Pt", "Pt", "Pt", "Pt", "Pt"], "cartesian_positions_angstrom": [[-5.084, 7.463, -14.859], [-1.828, 9.093, -14.852], [-2.604, 2.66, -14.812], [0.584, 4.315, -14.813], [-4.203, 13.905, -14.765], [0.514, 8.308, -14.018], [-1.776, 13.16, -13.997], [-2.814, 6.981, -13.963], [-0.167, 1.846, -14.006], [-5.029, 11.468, -13.922], [-2.51, 10.494, -13.001], [3.266, 7.37, -12.89], [0.101, 5.569, -12.816], [-3.363, 3.928, -12.858], [-1.056, 3.34, -12.377], [-6.524, 6.66, -12.325], [2.448, 5.13, -12.289], [-0.265, 9.804, -12.318], [-2.112, 5.769, -12.102], [-2.934, 8.335, -11.919], [1.145, 7.532, -11.875], [0.467, 1.082, -11.9], [-1.454, 12.221, -11.833], [-4.49, 10.634, -11.806], [-5.238, 8.378, -11.402], [0.932, 3.617, -10.666], [1.901, 9.655, -10.203], [-1.892, 10.325, -9.866], [-2.039, 13.794, -9.759], [2.084, 6.381, -9.681], [-2.065, 6.882, -9.687], [-5.983, 9.6, -9.525], [-0.066, 1.947, -8.417], [-4.023, 10.002, -8.358], [0.105, 10.027, -8.313], [-0.055, 6.024, -8.29], [-4.008, 6.052, -8.258], [-3.987, 14.039, -8.188], [-0.071, 3.943, -7.037], [-3.985, 3.992, -7.012], [-7.977, 8.064, -6.982], [-4.058, 11.975, -7.0], [0.046, 8.054, -6.977], [-4.012, 8.053, -6.98], [-2.015, 12.03, -5.717], [-6.003, 8.037, -5.667], [1.957, 4.001, -5.719], [2.044, 8.02, -5.676], [-2.025, 4.01, -5.676], [-1.976, 8.028, -5.693], [-2.006, 10.03, -4.14], [-6.018, 6.018, -4.14], [-6.018, 10.03, -4.14], [2.006, 6.018, -4.14], [2.006, 10.03, -4.14], [-2.006, 6.018, -4.14], [0.0, 10.03, -2.588], [-4.012, 6.018, -2.588], [-4.012, 10.03, -2.588], [-4.012, 14.041, -2.588], [0.0, 2.006, -2.588], [0.0, 6.018, -2.588], [0.0, 12.035, -1.294], [-4.012, 8.024, -1.294], [-4.012, 12.035, -1.294], [0.0, 0.0, -1.294], [0.0, 4.012, -1.294], [0.0, 8.024, -1.294], [-2.006, 12.035, 0.0], [-6.018, 8.024, 0.0], [2.006, 4.012, 0.0], [2.006, 8.024, 0.0], [-2.006, 4.012, 0.0], [-2.006, 8.024, 0.0], [-2.006, 10.03, 1.552], [-6.018, 6.018, 1.552], [-6.018, 10.03, 1.552], [2.006, 6.018, 1.552], [2.006, 10.03, 1.552], [-2.006, 6.018, 1.552], [0.0, 10.03, 3.104], [-4.012, 6.018, 3.104], [-4.012, 10.03, 3.104], [-4.012, 14.041, 3.104], [0.0, 2.006, 3.104], [0.0, 6.018, 3.104], [0.0, 12.035, 4.398], [-4.012, 8.024, 4.398], [-4.012, 12.035, 4.398], [0.0, 0.0, 4.398], [0.0, 4.012, 4.398], [0.0, 8.024, 4.398], [-2.005, 12.036, 5.711], [-6.021, 8.008, 5.714], [2.01, 3.998, 5.712], [2.001, 8.01, 5.69], [-2.005, 4.031, 5.701], [-2.005, 8.021, 5.69], [-1.997, 2.002, 7.216], [-2.001, 10.016, 7.244], [1.985, 6.013, 7.255], [-2.007, 6.036, 7.269], [-6.027, 10.013, 7.274], [-6.004, 6.008, 7.289], [0.024, 10.045, 8.766], [-4.033, 14.045, 8.796], [-0.035, 2.053, 8.803], [-3.995, 9.896, 8.804], [-0.014, 6.013, 8.838], [-3.985, 6.019, 8.86], [-4.113, 11.95, 9.964], [-7.944, 8.07, 10.065], [0.043, 8.061, 10.055], [0.015, 12.006, 10.102], [-0.137, 4.033, 10.171], [-3.942, 7.956, 10.255], [-2.105, 12.1, 11.176], [2.082, 8.048, 11.315], [-6.099, 11.819, 11.301], [-6.006, 8.083, 11.493], [-1.815, 8.018, 11.512], [-2.139, 4.025, 11.61], [2.483, 5.865, 12.563], [-2.145, 10.215, 12.811], [-2.488, 13.979, 12.856], [2.061, 9.901, 13.086], [-5.976, 10.087, 13.262], [-3.496, 5.288, 13.604], [-0.587, 7.149, 13.654], [-3.724, 9.672, 14.977], [-4.619, 12.188, 14.805], [-0.68, 11.205, 14.98], [-7.025, 8.041, 15.0], [1.7, 6.326, 15.074], [-1.122, 4.872, 15.136], [-0.3, 2.314, 15.252], [0.783, 8.915, 15.354], [-1.806, 13.678, 15.455], [-2.682, 7.123, 15.491], [1.183, 4.09, 15.585], [-1.573, 9.206, 15.826], [-2.54, 3.153, 16.012], [-4.907, 7.916, 15.999], [-4.147, 14.249, 16.004], [-4.387, 10.856, 16.948], [0.495, 0.948, 17.109], [-1.079, 12.097, 17.132], [1.338, 7.365, 17.156], [-1.835, 5.729, 17.2], [2.163, 9.716, 17.879], [1.33, 3.279, 17.855], [-4.288, 6.493, 17.901], [-3.406, 12.982, 17.926], [-1.062, 8.14, 17.91], [0.159, 5.75, 18.598], [-2.331, 10.55, 18.578], [3.371, 7.335, 18.572], [-3.057, 4.109, 18.567], [-5.485, 8.917, 18.498], [-0.688, 3.4, 19.202], [-3.126, 8.221, 19.167], [2.511, 4.981, 19.144], [0.076, 9.817, 19.189], [-6.282, 6.637, 19.255], [-0.627, 7.256, 20.242], [-3.019, 12.087, 20.234], [2.577, 8.87, 20.214], [-3.85, 5.644, 20.218], [-6.271, 10.456, 20.19], [-1.457, 4.897, 20.93], [-3.904, 9.698, 20.928], [1.794, 6.503, 20.943], [-0.659, 11.309, 20.933], [-7.077, 8.115, 20.966], [-2.677, 7.305, 21.564], [-5.065, 12.117, 21.543], [0.556, 8.896, 21.574], [-1.844, 13.734, 21.626], [-0.266, 2.493, 21.588], [0.588, 4.845, 22.275], [-1.847, 9.638, 22.259], [-4.224, 14.464, 22.321], [-2.632, 3.229, 22.29], [-5.048, 8.055, 22.319], [-1.894, 5.786, 23.297], [-4.362, 10.604, 23.309], [1.317, 7.401, 23.316], [-1.054, 12.22, 23.298], [0.461, 1.018, 23.327], [1.363, 3.36, 23.98], [-1.146, 8.115, 23.975], [-3.461, 12.933, 23.999], [2.121, 9.7, 23.965], [-4.222, 6.533, 23.994]]}}], "notes_on_the_results": {"notes": ["the search could add or remove atoms at the chemical potentials given, as if from a reservoir, and the interface energy includes what that gained; had the two crystals been their only source, with pure elements left over or the alloy's proportions shifted, the same cells would give 1.44 J/m², or less if those elements reacted in turn", "along (001) this ordered alloy is a stack of pure planes, and the search tried only three of each face's four endings, so which parent compound's layer meets the contact, and a surplus of up to a plane, may come from that limit or from only a slight preference"]}, "run_times": ["structure search with the learned potential PET-MAD, 5 runs (120 to 194 atoms): 564 to 1,332 s each on 16 vCPUs (AMD EPYC, Intel Xeon).", "r²SCAN relaxation in our DFT code, 4 runs (120 to 194 atoms): 161 to 429 s each on 16 vCPUs (AMD EPYC).", "r²SCAN single point in our DFT code (194 atoms): 309 s on 60 vCPUs (Intel Xeon).", "r²SCAN single point in our DFT code, 2 runs (120 to 137 atoms): 93 to 144 s each on 16 vCPUs (AMD EPYC).", "r²SCAN single point in our DFT code (194 atoms): 261 s on 60 vCPUs (Intel Xeon)."]}